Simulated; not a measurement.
{"what": "The least recoil energy that knocks SiF off a surface, as in sputtering and in the ion step of plasma atomic layer etching", "surface": "Si(111), with one F on each top Si atom", "kick": "It's given to the group SiF, led by its Si, along the outward normal. All its atoms get the same velocity, whereas a real collision usually hits one. Of a recoil of the Si alone, only 60% would be the motion of the group as a whole, so its threshold could be quite different.", "series": "Other records change the material, its ending, the modifier, its coverage, the kicked atoms or the angle.", "method": "Born–Oppenheimer molecular dynamics in plane-wave PAW DFT, with r²SCAN in VASP, a cutoff of 400 eV and no dipole correction. It has a shifted 2×2 mesh, Gaussian smearing of 0.08 eV, whose free energy it follows, and the PAW files F, H and Si.", "search": "The kicked atoms are given one common velocity, and the rest start still, at 0 K. Velocity Verlet moves them on VASP's forces, with no thermostat and a time step that keeps each move under about 0.1 Å. As bonds stretch, the electrons are solved again from spin-polarised starts, and a lower state is taken. A trial near the threshold then goes back to about where that state became the lower. The energy that it still gains is added to the outward motion of the kicked atoms and their ligands. A trial ends once the leading atom has turned back, or has come clear, with whatever it carries, by 2.5 Å more than the covalent radii's sum and at least 4 Å, or by 0.8 Å less once it's over the whole slab and pulled by under 0.2 eV/Å. One that does neither in 1.6 ps or 700 steps, or that nears the slab's next image, counts as not leaving. One that is clear counts as leaving if it has energy to spare. That is its kinetic energy along the normal, less the binding that remains and the numerical drift of the total energy, of which a hot molecule, or one with atoms that weren't kicked, is charged only its rise's share. The binding comes from the slab and the fragment calculated apart, each neutral and as it stands. Kicks are tried until one that takes it off and one that doesn't lie within 6%. That assumes that a stronger kick never does less, which can fail where the atom runs into others or can take them with it. Where that seemed likely, a weaker kick was tried too.", "limits": "This is one site and one direction, and counts only the first flight. What leaves is taken to be neutral, and the electrons stay in their lowest state that was found. Their total spin is free to change, which a real flight may be too quick for, and would then cost more. There are no vibrations, which would spread the threshold, and no spin–orbit coupling, which would lower it for a heavy open-shell atom. It isn't the ion energy at which sputtering begins, since an ion passes on only part of its energy, and that has to be turned outwards.", "check_against_measurements": "Three thresholds in r²SCAN were checked against electron-beam damage. A threshold's largest part is the energy to free an atom, which was checked by 24 elements' cohesive energies, without zero-point or spin–orbit terms. In r²SCAN those are a mean of 0.36 eV (6%) off, and the differences between elements 0.51 eV (25%), of which 94% have the right sign. The three thresholds meet the marks that were set beforehand, but those differences miss theirs, of 20%, so a comparison between elemental solids is rough. Si's own cohesive energy is 4.67 eV, 0.2% over its sublimation enthalpy at 298 K (CODATA, 1989). Its bonds to other elements weren't checked.", "slab": "F₉H₉Si₅₄, over 115 Å². The slab was cut from the bulk crystal, with 3 bilayers and an H-capped back. The lowest bilayer and its H are held. The full, ordered layer is an idealised ending. Its lattice is r²SCAN+rVV10's, from our DFT code. Its free atoms were relaxed in r²SCAN in VASP, to a largest force of 0.04 eV/Å.", "threshold_in_r²SCAN": {"eV": 7.25, "between_eV": [7.23, 7.628], "found": "where the spare energy vanishes, by interpolation", "the_Si_leaves_just_above_it_as": "SiF", "ratio_to_the_frozen_removal_energy": 1.19}, "the_kicked_atoms": {"about": "In r²SCAN, before the kick. Bonds are judged by distance, up to 1.25 times the covalent radii's sum, but none is counted between a compound's cations, and only one for an H on a non-metal. Bader's charges scatter by about 0.1 e between like atoms, and divide a bond between the host's own atoms unreliably.", "kicked_mass_Da": 47.1, "depth_of_the_Si_under_the_highest_atom_Å": 1.61, "bonds_to_the_rest_Å": {"Si–Si": [2.34, 2.34, 2.34]}, "bonds_within_the_group_Å": {"Si–F": [1.61]}, "Bader_charges_e": {"the_kicked_Si": 0.78, "the_whole_group": -0.06, "mean_of_the_atoms_that_hold_it": {"Si": 0.06}}, "the_slab's_gap_on_these_k_points_eV": 1.34}, "frozen_removal_energy": {"about": "The energy to take the kicked atoms far away with every atom frozen, theirs and the slab's, as single points on the r²SCAN structure. The slab and the free atoms are each neutral, and each the lowest that a few starting spins led to. The other methods start from r²SCAN's electronic states, and only rVV10 has long-range dispersion. Nothing relaxes, so it's more than a desorption energy.", "eV": {"r²SCAN": 6.08, "r²SCAN+rVV10": 6.26, "PBEsol": 5.89, "RPBE": 5.19, "HSE06": 6.21}, "the_methods": "agree that it costs energy", "spread_eV": 1.07, "spread_%_of_r²SCAN's": 17.6, "moments_in_r²SCAN_μB": {"free SiF": 1, "the slab that is left": 0.0}, "note": "A level of the slab's is partly filled, by the smearing or at only some k-points, so its moment isn't an isolated vacancy's."}, "trials_in_r²SCAN": [{"kick_eV": 7.23, "outcome": "SiF comes clear, but would fall back", "after_fs": 152, "steps_calculated": 64, "highest_rise_of_the_group's_centre_Å": 3.74, "kinetic_energy_along_the_normal_eV": 0.43, "binding_that_remains_eV": 0.34, "spare_eV": -0.02, "gained_by_changes_of_spin_state_eV": 0.03, "drift_of_the_total_energy_%_of_the_kick": 1.6}, {"kick_eV": 7.628, "outcome": "SiF leaves", "after_fs": 121, "steps_calculated": 55, "highest_rise_of_the_group's_centre_Å": 3.64, "kinetic_energy_along_the_normal_eV": 0.93, "binding_that_remains_eV": 0.42, "spare_eV": 0.42, "gained_by_changes_of_spin_state_eV": 0.03, "drift_of_the_total_energy_%_of_the_kick": 1.2}, {"kick_eV": 8.811, "outcome": "SiF leaves", "after_fs": 95, "steps_calculated": 44, "highest_rise_of_the_group's_centre_Å": 3.72, "kinetic_energy_along_the_normal_eV": 2.24, "binding_that_remains_eV": 0.43, "spare_eV": 1.71, "gained_by_changes_of_spin_state_eV": 0.07, "drift_of_the_total_energy_%_of_the_kick": 1.1}], "the_slowest_flight_that_left": {"about": "In r²SCAN, after the kick of 7.628 eV. The rise, the kinetic energy and the pull are along the normal, for the centre of mass of the kicked atoms with any ligands that hung on them, less any that have broken away. Their moment is that within the PAW spheres, which hold only part of it.", "columns": ["fs", "rise_Å", "kinetic_energy_eV", "the_cell's_potential_energy_eV", "pull_back_eV_per_Å", "moment_μB"], "rows": [[9.45, 0.52, 6.71, 0.91, 3.39, 0.0], [20.08, 1.03, 4.59, 2.82, 4.55, 0.0], [33.76, 1.54, 2.58, 4.6, 2.21, 0.2], [50.28, 2.03, 1.92, 5.17, 0.81, 0.08], [68.81, 2.52, 1.48, 5.57, 0.91, 0.1], [91.69, 3.04, 1.13, 6.39, 0.43, 0.17], [114.57, 3.52, 0.96, 6.3, 0.28, 0.22]], "hardest_pull_eV_per_Å": 4.64, "at_a_rise_of_Å": 1.11, "as_SiF_comes_clear": {"angle_from_the_normal_deg": 1, "kinetic_energy_of_its_sideways_motion_eV": 0.0, "kinetic_energy_of_its_rotation_and_vibration_eV": 0.03, "kinetic_energy_of_the_slab_eV": 0.56, "largest_move_of_an_atom_of_the_slab_Å": 0.46}}, "tests_of_the_method": {"The frozen removal energy in r²SCAN on a Γ-centred 3×3 mesh": {"eV": 6.08, "difference_eV": 0.0, "difference_%": 0.0}}, "structure": {"about": "In Å, with atoms counted from 0.", "cell": [[11.531, 0.0, 0.0], [-5.766, 9.986, 0.0], [0.0, 0.0, 24.1]], "symbols": ["Si", "Si", "Si", "Si", "Si", "Si", "Si", "Si", "Si", "Si", "Si", "Si", "Si", "Si", "Si", "Si", "Si", "Si", "Si", "Si", "Si", "Si", "Si", "Si", "Si", "Si", "Si", "Si", "Si", "Si", "Si", "Si", "Si", "Si", "Si", "Si", "Si", "Si", "Si", "Si", "Si", "Si", "Si", "Si", "Si", "Si", "Si", "Si", "Si", "Si", "Si", "Si", "Si", "Si", "H", "H", "H", "H", "H", "H", "H", "H", "H", "F", "F", "F", "F", "F", "F", "F", "F", "F"], "positions": [[1.922, 7.767, 3.495], [5.766, 1.11, 3.495], [3.844, 4.438, 3.495], [5.766, 7.767, 3.495], [9.609, 1.11, 3.495], [7.687, 4.438, 3.495], [-1.922, 7.767, 3.495], [1.922, 1.11, 3.495], [0.0, 4.438, 3.495], [0.0, 6.658, 4.28], [3.844, 0.0, 4.28], [1.922, 3.329, 4.28], [3.844, 6.658, 4.28], [7.687, 0.0, 4.28], [5.766, 3.329, 4.28], [-3.844, 6.658, 4.28], [0.0, 0.0, 4.28], [-1.922, 3.329, 4.28], [3.844, 6.657, 6.629], [7.689, -0.001, 6.628], [5.766, 3.328, 6.628], [-3.843, 6.656, 6.628], [-5.765, 9.984, 6.628], [-1.921, 3.328, 6.628], [0.001, 6.657, 6.628], [3.845, -0.001, 6.628], [1.922, 3.328, 6.628], [1.923, 5.546, 7.413], [0.002, 8.876, 7.414], [3.844, 2.218, 7.414], [5.767, 5.547, 7.414], [3.845, 8.875, 7.415], [7.688, 2.218, 7.413], [-1.92, 5.547, 7.414], [-3.842, 8.876, 7.413], [0.001, 2.218, 7.413], [5.766, 5.547, 9.77], [3.845, 8.876, 9.771], [7.688, 2.218, 9.769], [-1.921, 5.547, 9.77], [-3.843, 8.876, 9.767], [0.001, 2.218, 9.768], [1.923, 5.547, 9.768], [0.001, 8.876, 9.77], [3.844, 2.218, 9.77], [3.844, 4.437, 10.523], [1.923, 7.765, 10.523], [5.766, 1.109, 10.523], [7.689, 4.437, 10.523], [5.768, 7.766, 10.523], [9.611, 1.109, 10.523], [0.002, 4.436, 10.523], [-1.921, 7.767, 10.522], [1.922, 1.108, 10.522], [1.922, 7.767, 2.0], [5.766, 1.11, 2.0], [3.844, 4.438, 2.0], [5.766, 7.767, 2.0], [9.609, 1.11, 2.0], [7.687, 4.438, 2.0], [-1.922, 7.767, 2.0], [1.922, 1.11, 2.0], [0.0, 4.438, 2.0], [3.844, 4.437, 12.135], [1.923, 7.762, 12.135], [5.767, 1.111, 12.135], [7.69, 4.435, 12.135], [5.772, 7.766, 12.135], [9.611, 1.112, 12.135], [0.005, 4.434, 12.134], [-1.922, 7.767, 12.134], [1.921, 1.107, 12.134]], "held_atoms": [0, 1, 2, 3, 4, 5, 6, 7, 8, 9, 10, 11, 12, 13, 14, 15, 16, 17, 54, 55, 56, 57, 58, 59, 60, 61, 62], "kicked_atoms": [45, 63], "direction_of_the_kick": [0, 0, 1], "moves_of_over_0.2_Å_by_the_end_of_the_trial_at_7.628_eV": {"Si 36": [-0.34, -0.15, 0.27], "Si 42": [0.3, -0.17, 0.24], "Si 44": [-0.04, 0.37, 0.27], "Si 45": [-0.11, 0.06, 3.66], "F 63": [0.05, -0.03, 3.62]}}, "run_times": ["r²SCAN relaxation in VASP (72 atoms): 260 s on 32 vCPUs (AMD EPYC).", "single point in VASP (r²SCAN), 7 runs (70 to 72 atoms): 78 to 494 s each on 32 vCPUs (AMD EPYC, Intel Xeon).", "single points of a free atom or molecule in VASP, in several spin states (r²SCAN), 4 runs (2 atoms): 36 to 51 s each on 16 vCPUs (AMD EPYC, Intel Xeon).", "a leg of a r²SCAN trajectory in VASP, 6 runs (72 atoms): 717 to 4,876 s each on 32 vCPUs (AMD EPYC).", "single points in VASP (r²SCAN, r²SCAN+rVV10, PBEsol, RPBE), 2 runs (70 to 72 atoms): 124 to 154 s each on 32 vCPUs (AMD EPYC).", "single points of a free atom or molecule in VASP, in several spin states (r²SCAN, r²SCAN+rVV10, PBEsol, RPBE) (2 atoms): 88 s on 16 vCPUs (AMD EPYC).", "r²SCAN single point in VASP, with Bader's charges by critic2 (72 atoms): 101 s on 32 vCPUs (AMD EPYC).", "single points in VASP (r²SCAN, HSE06), 2 runs (70 to 72 atoms): 927 to 1,006 s each on 32 vCPUs (AMD EPYC).", "single points of a free atom or molecule in VASP, in several spin states (r²SCAN, HSE06) (2 atoms): 73 s on 16 vCPUs (AMD EPYC)."]}